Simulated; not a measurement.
{"formula": "Ba3ZnP3", "space_group": "Cmce", "property": "relaxed structure and formation energy", "method": {"name": "r²SCAN+rVV10", "program": "dft", "known_error": "On compounds with a large volume per atom in our tests, it missed measured formation enthalpies by 0.06 eV per atom and volumes by 1.7% on average. Its competing phases and elements may have used any of our builds. Put on one zero, their energies agreed within 0.13 meV per atom in nine of ten, but about one magnetic run in fifty ended in another state."}, "notes": ["A learned potential took the relaxation's first steps, and DFT finished it. No distortion of lower symmetry was looked for, except any that an order of spins or orbitals brings, so the crystal may be unstable against one.", "The hull is built from a list of measured and predicted phases of these elements, in the same method. Most of those were relaxed by a learned potential and then loosely by DFT, which in a few left the potential's cell as it was.", "The states at the Fermi level are averaged over about 0.1 eV.", "A label such as Ba1 counts that element's sites, in the structure's order.", "The formation energy is relative to bcc Ba, hcp Zn and black P (measured enthalpies usually start from red P or else from white P, which lies higher).", "Our list of phases has no other structure of this formula, so none was compared."], "caution": "Some of these results are doubtful; see the notes after them.", "values": {"formation_energy_eV_per_atom": -1.059, "energy_above_hull_meV_per_atom": 93, "cohesive_energy_eV_per_atom": 3.77, "band_gap_eV": 0.0, "states_at_fermi_level_per_eV_per_atom": 0.79, "unenhanced_sommerfeld_coefficient_mJ_per_K2_per_mol_of_atoms": 1.86, "density_g_per_cm3": 4.49, "volume_Å3_per_atom": 30.11, "magnetic_order": "ferromagnetic", "kind_of_order_is_decided_in_this_method": false, "net_moment_μB_per_formula_unit": 0.58, "dimensions_of_bonding": 3, "is_polar": false, "nearest_neighbours_Å": {"Zn–P": 2.45, "Ba–Zn": 3.18, "Ba–P": 3.2}, "neighbours": {"Ba1": "6 P at 3.20 to 3.51 Å and 2 Zn at 3.27 Å [BaP₆ octahedron, angles 66 to 104°]", "Ba2": "1 Zn at 3.18 Å and 6 P at 3.29 to 3.45 Å [BaP₆ octahedron, angles 73 to 99°]", "Zn": "4 P (2 at 2.45 and 2 at 2.46 Å), 1 Zn at 3.17 Å and 4 Ba (2 at 3.18 and 2 at 3.27 Å) [ZnP₄ tetrahedron, angles 99 to 115°]", "P1": "2 Zn at 2.45 Å (81° apart) and 6 Ba at 3.27 to 3.51 Å", "P2": "1 Zn at 2.46 Å and 6 Ba at 3.20 to 3.37 Å"}, "lowest_mixture_of_other_formulas": [{"formula": "Ba2ZnP2", "space_group": "Ibam", "share_of_atoms": 0.714, "formation_energy_eV_per_atom": -1.114, "structure_is_by_analogy": true}, {"formula": "Ba5P4", "space_group": "Cmce", "share_of_atoms": 0.161, "formation_energy_eV_per_atom": -1.291, "structure_is_from": "the Materials Project"}, {"formula": "Ba3P4", "space_group": "Fdd2", "share_of_atoms": 0.125, "formation_energy_eV_per_atom": -1.186, "structure_is_from": "the Materials Project"}], "energy_above_that_mixture_meV_per_atom": 93}, "structure": {"cell": {"a": 19.409, "b": 6.644, "c": 13.077}, "sites": [["Ba", "8f", 0, 0.1856, 0.1491], ["Ba", "16g", 0.1729, 0.1965, 0.8699], ["Zn", "8d", 0.4182, 0, 0], ["P", "8f", 0, 0.204, 0.4016], ["P", "16g", 0.1577, 0.1926, 0.6147]], "relaxed_in": "r²SCAN+rVV10", "before_relaxation": {"source": "a calculated one from the Alexandria database", "space_group": "Cmce", "cell": {"a": 19.657, "b": 6.706, "c": 13.178}, "sites": [["Ba", "8f", 0, 0.1855, 0.1477], ["Ba", "16g", 0.1733, 0.1999, 0.8699], ["Zn", "8d", 0.418, 0, 0], ["P", "8f", 0, 0.2026, 0.4005], ["P", "16g", 0.1578, 0.1965, 0.6145]]}}, "notes_on_the_results": {"notes": ["Through its 6 P, Ba1 shares faces with 2 Zn, edges with 12 Ba, and corners with 6 Ba (Ba–P–Ba 157 to 169°) and 4 Zn. Through its 6 P, Ba2 shares a face with 1 Zn, edges with 12 Ba, and corners with 6 Ba (Ba–P–Ba 154 to 168°) and 4 Zn. Through its 4 P, Zn shares faces with 4 Ba, an edge with 1 Zn, and corners with 12 Ba.", "The magnetic order is undecided, since the lowest states are too close to rank with confidence. DFT often gives a metal weak moments that the real one lacks, so this one's may not be real.", "Its Fermi level lies about 0.3 eV below a gap of about 0.8 eV, with 4 holes between them for every 28 atoms."]}, "run_times": {"relaxation_and_ground_state": ["The learned potential PET-MAD, first guess at the structure, which DFT may not use (28 atoms): 9 s on 4 vCPUs (AMD EPYC).", "r²SCAN+rVV10 single point, 12 runs: from 18 s (28 atoms, 48 k-points, light settings) to 2.0 min (28 atoms, 48 k-points, spin-polarised, light settings) on 16 vCPUs (Intel Xeon), summing to 13 min.", "r²SCAN+rVV10 relaxation (28 atoms, 48 k-points, spin-polarised, 4 steps): 66 s on 16 vCPUs (Intel Xeon).", "r²SCAN+rVV10 single point with band energies, 2 runs (28 atoms, 120 k-points, spin-polarised): 1.7 min (bands at 9 k-points) and 1.9 min (bands at 72 k-points) on 16 vCPUs (Intel Xeon).", "Together these used 4.8 vCPU-hours."]}}